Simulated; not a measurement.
{"formula": "CuZn5", "space_group": "Cm", "property": "electric field gradients and quadrupole couplings", "method": {"name": "r²SCAN", "program": "dft", "known_error": "In our tests on 74 crystals, 83 quadrupole couplings of various elements lay typically 10% from the measured ones, and within 25% four times in five, though small ones can be far off."}, "notes": ["The gradients are for atoms at rest. Vzz is the tensor's principal value of largest size. A coupling is the size of eQVzz/h, for the isotope's tabulated quadrupole moment Q (Stone, IAEA, INDC(NDS)-0833, 2021). A site's number counts its element's sites in the structure's order."], "caution": "Some of these results are doubtful; see the notes after them.", "structure": {"cell": {"a": 9.647, "b": 2.725, "c": 6.3, "beta": 103.18}, "sites": [["Cu", "2a", 0, 0, 0], ["Zn", "2a", 0.0574, 0, 0.6163], ["Zn", "2a", 0.3388, 0, 0.6778], ["Zn", "2a", 0.3926, 0, 0.2725], ["Zn", "2a", 0.6668, 0, 0.3311], ["Zn", "2a", 0.7201, 0, 0.9484]], "relaxed_in": "r²SCAN", "starting_structure": "a calculated one from the Alexandria database"}, "values": {"sites": {"Cu": {"Vzz_1e21_V_per_m2": -1.29, "asymmetry": 0.04, "Vzz_axis": "along b (towards a neighbouring Cu)", "isotope": "63Cu", "quadrupole_coupling_size_MHz": 6.88, "highest_NQR_line_MHz": 3.44}, "Zn1": {"Vzz_1e21_V_per_m2": -1.29, "asymmetry": 0.64, "isotope": "67Zn", "quadrupole_coupling_size_MHz": 3.82, "highest_NQR_line_MHz": 1.07}, "Zn2": {"Vzz_1e21_V_per_m2": null}, "Zn3": {"Vzz_1e21_V_per_m2": -1.4, "asymmetry": 0.63, "isotope": "67Zn", "quadrupole_coupling_size_MHz": 4.13, "highest_NQR_line_MHz": 1.16}, "Zn4": {"Vzz_1e21_V_per_m2": 1.13, "asymmetry": 0.12, "isotope": "67Zn", "quadrupole_coupling_size_MHz": 3.35, "highest_NQR_line_MHz": 1.0}, "Zn5": {"Vzz_1e21_V_per_m2": -1.96, "asymmetry": 0.04, "isotope": "67Zn", "quadrupole_coupling_size_MHz": 5.79, "highest_NQR_line_MHz": 1.74}}}, "ground_state": {"method": "r²SCAN", "program": "dft", "energy_above_hull_meV_per_atom": 5, "magnetic_order": "none"}, "notes_on_the_results": {"notes": ["In 10²¹ V/m², Vzz comes out as +0.19 (asymmetry 0.35) at Zn2. That isn't given as a value, since it changes much with the k-points.", "By Löwdin's projections, Cu's d orbitals hold 9.82 electrons, and dxy + dx²−y² − (dxz + dyz)/2 − dz² is −0.01, with z along the axis of Vzz. These counts move charge from anions to cations, so they compare only between sites with like neighbours, and to about 0.03 electron. A positive imbalance makes Vzz more positive, but uneven p orbitals, which aren't counted, often outweigh it.", "At Zn1, Zn3, Zn4 and Zn5, a coarser mesh of k-points may change the gradient by up to a quarter, or by 0.04 × 10²¹ V/m² where it is small.", "The remaining notes are on the crystal's structure and ground state.", "Another structure of this formula, one from OQMD in space group P-62m, lies 5 meV per atom below the crystal."]}, "run_times": {"this_property": ["r²SCAN single point with electric field gradients, 2 runs (6 atoms): 21 s (2,450 k-points) and 54 s (5,400 k-points) on 16 vCPUs (AMD EPYC).", "r²SCAN single point (6 atoms, 1,152 k-points): 66 s on 4 vCPUs (AMD EPYC).", "Together these used 24 vCPU-minutes."]}}